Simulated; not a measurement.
{"material": "amorphous Hf₇₀Si₃₀ oxide", "family": "amorphous high-κ oxides", "design": {"base": "Hf", "second": "Si", "second_percent": 30, "third": null, "third_percent": 0, "fourth": null, "fourth_percent": 0, "nitrogen": 0}, "nominal_atomic_percent": {"Hf": 23.33, "O": 66.67, "Si": 10.0}, "method": "One cell of this glass, which learned potentials quenched from the melt and DFT then relaxed. One cell's values scatter about the glass's. Springs kept the hot anions from pairing. So fast a quench leaves more disorder than a real glass has, and the composition may really crystallise or unmix. VASP then calculated the cells in r²SCAN+rVV10 at one k-point, without spin. A cell counts as relaxed if no force is over 0.15 eV/Å. A learned potential proposes how the ions follow a strain or a field, and directions in which it slides are pinned. That can leave one cell's modulus a fifth too high. The moduli are Voigt's averages, an upper bound. Neighbours are counted within 1.32 times the cation's usual distance to its three nearest anions, and their means are over the cations. The mean bond length averages each kind of bond's median. The formation energy is from the elements' crystals and molecules, whose runs had their own cutoff and k-meshes, with no correction. The electrons' responses are plain r²SCAN's. The spectrum is of independent electrons on a finer mesh, with the empty bands raised by HSE06's shift. Tauc's line is fitted where α is 30,000 to 200,000 per cm, and no gap is given where it ends well below the cells' lowest transitions. The index is at 633 nm, from ε∞ in a finite field, with that spectrum's dispersion.", "check_against_measurements": {"summary": "Against measurements on dense films and bulk glasses of oxides and oxynitrides, this method's mean error, and its root-mean-square error in a change, were: density 1% low and 5% (45 cases); Young's modulus 18% low and 21% (29 cases); index 1% high and 3% (34 cases); dielectric constant κ 3% low and 37% (76 cases); Tauc gap 13% low and 23% (31 cases, and 1 with no value). Over amorphous materials of all sorts, they were 1% high and 2% for 50 bond lengths, and 1% high and 13% for 53 coordination numbers. No formation energy or thermal conductivity was compared.", "properties": {"density": {"bar": "met", "least_change_taken_as_resolved": "12%"}, "Young's modulus": {"bar": "missed, with an error in a change of 21% (23% among films), against a bar of 11% and 64% for predicting no change", "least_change_taken_as_resolved": "26%"}, "refractive index": {"bar": "missed, with an error in a change of 4.1% among films, against a bar of 3.5% and 19% for predicting no change", "least_change_taken_as_resolved": "7%"}, "dielectric constant κ": {"bar": "missed, with an error in a change of 37% (45% among films), against a bar of 15% and 90% for predicting no change", "least_change_taken_as_resolved": "57%"}, "Tauc gap": {"bar": "missed, with an error in a change of 23%, against a bar of 9% and 39% for predicting no change", "least_change_taken_as_resolved": "26%"}, "mean bond length": {"bar": "missed, with an error in a change of 2.7% among films, against a bar of 2% and 22% for predicting no change", "least_change_taken_as_resolved": "4%"}, "mean coordination number": {"bar": "missed, with an error in a change of 13% (15% among films), against a bar of 10% and 69% for predicting no change", "least_change_taken_as_resolved": "17%"}}}, "atoms_in_the_cell": {"Hf": 23, "O": 66, "Si": 10}, "density_g_per_cm3": 7.141, "youngs_modulus_gpa": 129.991, "mean_coordination": 5.455, "mean_bond_length_angstrom": 1.981, "formation_energy_ev_per_atom": -3.459, "bulk_modulus_gpa": 95.548, "shear_modulus_gpa": 51.047, "failures": [], "structure_from_the_learned_potential": {"cubic_cell_side_angstrom": 10.847, "positions_angstrom": {"Hf": [[0.736, 5.77, 7.822], [1.103, 3.748, 5.347], [8.678, 2.448, 3.983], [10.155, 6.996, 10.279], [8.309, 10.486, 1.861], [5.298, 8.687, 5.815], [8.85, 7.286, 7.033], [0.527, 6.565, 3.971], [6.419, 3.113, 1.163], [10.47, 10.276, 4.663], [0.502, 1.067, 1.457], [4.755, 9.326, 1.022], [2.762, 6.774, 1.065], [2.443, 9.176, 3.414], [5.653, 2.522, 6.682], [5.483, 0.748, 3.502], [7.756, 10.689, 6.595], [3.531, 1.863, 0.285], [8.691, 3.402, 7.06], [9.641, 3.594, 10.39], [2.962, 3.594, 2.955], [2.918, 0.735, 5.992], [4.633, 10.025, 8.671]], "O": [[6.887, 6.774, 6.899], [2.829, 8.828, 1.431], [6.345, 10.261, 1.938], [8.82, 9.144, 3.32], [8.399, 10.065, 9.118], [4.694, 2.402, 2.304], [4.007, 3.18, 7.602], [3.289, 4.887, 1.572], [6.013, 9.113, 10.051], [1.655, 0.687, 10.551], [10.708, 5.154, 9.503], [9.131, 6.976, 4.896], [8.954, 5.49, 0.455], [2.256, 7.092, 3.089], [8.178, 8.868, 0.592], [1.068, 4.444, 3.468], [8.57, 4.126, 2.763], [9.751, 0.888, 2.892], [4.258, 0.022, 10.566], [10.076, 6.463, 2.494], [8.186, 7.488, 9.2], [2.157, 2.186, 4.773], [4.043, 10.451, 2.718], [7.319, 2.99, 5.323], [1.077, 0.003, 5.788], [9.163, 9.224, 6.27], [6.272, 5.089, 1.204], [7.229, 1.616, 2.685], [4.211, 7.061, 5.316], [4.591, 0.669, 7.363], [10.026, 3.235, 5.387], [2.519, 6.307, 8.381], [1.009, 6.711, 0.374], [1.493, 3.848, 7.425], [6.663, 8.037, 4.496], [7.973, 2.754, 0.106], [5.112, 7.447, 1.869], [4.281, 8.217, 7.74], [6.408, 10.569, 5.045], [2.589, 9.971, 8.551], [7.622, 6.657, 2.643], [5.364, 4.812, 6.146], [9.01, 0.793, 5.28], [3.851, 7.558, 10.288], [9.673, 2.771, 8.59], [4.658, 1.782, 5.057], [10.816, 0.07, 8.682], [10.547, 7.433, 8.198], [1.029, 10.487, 2.952], [2.045, 1.474, 7.925], [0.839, 5.782, 5.782], [3.264, 4.562, 4.759], [3.625, 9.796, 5.172], [6.337, 9.486, 7.403], [2.232, 2.042, 1.876], [7.293, 1.589, 7.453], [9.366, 5.311, 7.133], [6.923, 4.136, 7.858], [5.098, 5.89, 8.631], [10.609, 8.939, 10.363], [5.426, 5.414, 3.619], [9.664, 0.295, 0.347], [0.693, 8.495, 4.498], [5.238, 2.624, 10.577], [2.591, 3.129, 9.879], [10.748, 2.836, 0.92]], "Si": [[6.113, 5.482, 7.462], [5.977, 6.184, 2.317], [9.887, 10.246, 9.82], [7.598, 8.815, 9.917], [1.55, 0.257, 8.971], [2.595, 3.015, 8.299], [8.847, 5.543, 2.069], [3.909, 6.991, 8.764], [8.119, 7.769, 3.917], [4.511, 5.546, 4.962]]}}, "structure_relaxed_by_dft": {"cubic_cell_side_angstrom": 10.816, "positions_angstrom": {"Hf": [[0.734, 5.772, 7.799], [1.104, 3.752, 5.326], [8.66, 2.441, 3.97], [10.126, 6.978, 10.27], [8.285, 10.46, 1.855], [5.294, 8.665, 5.81], [8.827, 7.261, 7.017], [0.505, 6.54, 3.949], [6.407, 3.088, 1.158], [10.447, 10.25, 4.641], [0.505, 1.053, 1.452], [4.723, 9.301, 1.019], [2.764, 6.745, 1.08], [2.436, 9.137, 3.422], [5.644, 2.52, 6.665], [5.473, 0.73, 3.501], [7.764, 10.661, 6.604], [3.521, 1.861, 0.288], [8.679, 3.376, 7.033], [9.625, 3.586, 10.36], [2.974, 3.563, 2.962], [2.921, 0.743, 5.982], [4.63, 10.003, 8.65]], "O": [[6.848, 6.785, 6.883], [2.802, 8.805, 1.437], [6.324, 10.221, 1.926], [8.8, 9.117, 3.306], [8.374, 10.024, 9.08], [4.686, 2.38, 2.286], [3.971, 3.188, 7.546], [3.307, 4.856, 1.572], [5.994, 9.082, 10.03], [1.647, 0.684, 10.512], [10.682, 5.152, 9.482], [9.108, 6.93, 4.869], [8.901, 5.465, 0.434], [2.25, 7.061, 3.087], [8.174, 8.83, 0.588], [1.061, 4.446, 3.449], [8.532, 4.121, 2.76], [9.719, 0.883, 2.892], [4.244, 0.024, 10.532], [10.03, 6.465, 2.451], [8.154, 7.445, 9.167], [2.142, 2.182, 4.745], [4.025, 10.417, 2.714], [7.285, 2.973, 5.298], [1.084, 0.008, 5.77], [9.14, 9.185, 6.232], [6.263, 5.067, 1.189], [7.21, 1.596, 2.672], [4.185, 7.062, 5.28], [4.598, 0.69, 7.349], [9.992, 3.239, 5.361], [2.521, 6.284, 8.374], [1.009, 6.676, 0.389], [1.452, 3.838, 7.407], [6.645, 8.019, 4.483], [7.967, 2.723, 0.113], [5.069, 7.416, 1.87], [4.289, 8.186, 7.721], [6.403, 10.545, 5.048], [2.591, 9.943, 8.491], [7.582, 6.64, 2.629], [5.343, 4.816, 6.138], [9.0, 0.806, 5.29], [3.835, 7.568, 10.274], [9.675, 2.755, 8.561], [4.639, 1.793, 5.031], [10.779, 0.069, 8.637], [10.515, 7.432, 8.181], [1.026, 10.457, 2.942], [2.045, 1.475, 7.906], [0.827, 5.78, 5.765], [3.231, 4.553, 4.766], [3.627, 9.782, 5.167], [6.326, 9.48, 7.398], [2.22, 2.032, 1.876], [7.301, 1.603, 7.438], [9.346, 5.298, 7.124], [6.92, 4.133, 7.83], [5.094, 5.869, 8.646], [10.608, 8.916, 10.334], [5.397, 5.376, 3.608], [9.637, 0.289, 0.342], [0.684, 8.469, 4.478], [5.233, 2.601, 10.532], [2.583, 3.135, 9.856], [10.712, 2.831, 0.939]], "Si": [[6.096, 5.478, 7.456], [5.942, 6.153, 2.305], [9.864, 10.211, 9.786], [7.571, 8.771, 9.889], [1.543, 0.248, 8.929], [2.573, 3.025, 8.273], [8.8, 5.532, 2.048], [3.906, 6.976, 8.758], [8.096, 7.743, 3.899], [4.482, 5.538, 4.952]]}}, "run_times": ["melt and quench on the learned potential PET-MAD-S 1.6 (with VASP's single points, to correct its pressure), 6 runs (99 to 102 atoms): 3,940 to 8,646 s each on 4 vCPUs (AMD EPYC, Intel Xeon).", "r²SCAN+rVV10 relaxation in VASP, 6 runs (99 to 102 atoms): 384 to 1,105 s each on 16 vCPUs (AMD EPYC).", "r²SCAN response to a field in VASP, 4 runs (99 to 102 atoms): 1,134 to 2,073 s each on 16 vCPUs (AMD EPYC).", "r²SCAN+rVV10 force constants in VASP, 4 runs (99 to 102 atoms): 495 to 768 s each on 16 vCPUs (AMD EPYC, Intel Xeon).", "r²SCAN+rVV10 elastic constants in VASP, 6 runs (99 to 102 atoms): 846 to 1,437 s each on 16 vCPUs (AMD EPYC).", "HSE06 levels in VASP, 4 runs (99 to 102 atoms): 146 to 284 s each on 16 vCPUs (AMD EPYC, Intel Xeon).", "r²SCAN optical spectrum in VASP, 4 runs (99 to 102 atoms): 409 to 1,078 s each on 16 vCPUs (AMD EPYC, Intel Xeon)."]}